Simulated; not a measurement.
{"formula": "C5H12F5N2P", "space_group": "Cc", "property": "orbital make-up of the electronic states", "method": {"name": "r²SCAN+rVV10, with Löwdin's projections of the states", "program": "our DFT code", "known_error": "In our tests on 61 crystals, our DFT code and VASP agreed within 0.05 eV on a centre and 1 point on a share nine times in ten, but another choice of orbitals often changes a share by 10 to 60% of itself, and typically moves a centre by 0.1 eV, or by 0.3 for an early metal's d and 0.7 for a metal's p."}, "notes": ["Our DFT code projects the states on free atoms' orbitals, made orthogonal by Löwdin's method, and our own script averages over energy, so counts and shares are approximate.", "A shell's centre is the mean energy of the middle 80% of its filled states, over all its element's atoms, and its marks are the means around their 10% and 90% points. Its count includes its share of the bonds, so a formally empty shell has one too.", "What a shell has below the lowest energy that is counted, as in the 2s bands of N, O and F, is left out, so its count can be short.", "Energies are from the valence-band top, and states are counted down to −12 eV. A shell may have gaps between its marks, so its centre is a mean and needn't be a level. Weight in a distant band can pull a mark far out, and the centre too.", "The shares of the highest filled and the lowest empty state are means over any states that are degenerate with them. Those within 0.3 eV can differ, since a flatter band nearby can outweigh that state.", "The rest of the states lies in shells that aren't named, such as most elements' outer s, or in no orbital, as between the atoms.", "The remaining notes are on the crystal's structure and ground state.", "In a crystal of molecules, the gap in r²SCAN+rVV10 was typically 35 to 45% narrower than by G₀W₀ in our tests."], "structure": {"cell": {"a": 5.974, "b": 13.59, "c": 10.386, "beta": 98.15}, "sites": [["C", "4a", 0, 0.0371, 0], ["C", "4a", 0.0727, 0.2048, 0.9267], ["C", "4a", 0.145, 0.3852, 0.4023], ["C", "4a", 0.2167, 0.448, 0.8425], ["C", "4a", 0.2424, 0.1547, 0.1416], ["H", "4a", -0.0219, 0.4162, 0.4077], ["H", "4a", 0.0031, 0.1771, 0.8316], ["H", "4a", 0.0694, 0.419, 0.881], ["H", "4a", 0.1407, 0.3514, 0.3066], ["H", "4a", 0.1742, 0.2235, 0.174], ["H", "4a", 0.1638, 0.4749, 0.7439], ["H", "4a", 0.1854, 0.3304, 0.4781], ["H", "4a", 0.2425, 0.2328, 0.922], ["H", "4a", 0.2441, 0.1002, 0.2171], ["H", "4a", 0.3433, 0.3915, 0.8406], ["H", "4a", 0.4136, 0.1691, 0.1211], ["H", "4a", 0.4707, 0.235, 0.4562], ["P", "4a", 0.1405, 0.0801, 0.5786], ["N", "4a", 0.0971, 0.1253, 0.0228], ["N", "4a", 0.3044, 0.4674, 0.4206], ["F", "4a", 0.1194, 0.0384, 0.7233], ["F", "4a", 0.1657, 0.1241, 0.4351], ["F", "4a", 0.2584, 0.1795, 0.6433], ["F", "4a", 0.3882, 0.0302, 0.5842], ["F", "4a", 0.3951, 0.3685, 0.0744]], "relaxed_in": "r²SCAN+rVV10", "starting_structure": "a measured one from the Crystallography Open Database"}, "values": {"filled_shells": {"C 2p": {"electrons_per_atom": 3.0, "centre_eV": -5.04, "lower_mark_eV": -8.3, "upper_mark_eV": -2.7}, "H 1s": {"electrons_per_atom": 0.7, "centre_eV": -5.11, "lower_mark_eV": -9.3, "upper_mark_eV": -2.5}, "P 3p": {"electrons_per_atom": 1.0, "centre_eV": -7.88, "lower_mark_eV": -9.0, "upper_mark_eV": -4.6}, "N 2p": {"electrons_per_atom": 3.1, "centre_eV": -4.76, "lower_mark_eV": -9.1, "upper_mark_eV": -0.1}, "F 2p": {"electrons_per_atom": 5.6, "centre_eV": -4.96, "lower_mark_eV": -8.2, "upper_mark_eV": -3.0}}, "shares_within_0.3_eV_of_the_valence_band_top_percent": {"N 2p": 67, "H 1s": 17, "C 2p": 7, "F 2p": 3, "P 3p": 1, "the rest": 4}, "shares_within_0.3_eV_of_the_conduction_band_bottom_percent": {"C 2p": 51, "N 2p": 32, "H 1s": 8, "F 2p": 2, "P 3p": 2, "the rest": 6}, "shares_of_the_highest_filled_state_percent": {"N 2p": 67, "H 1s": 16, "C 2p": 8, "F 2p": 4, "P 3p": 1, "the rest": 4}, "shares_of_the_lowest_empty_state_percent": {"C 2p": 49, "N 2p": 32, "H 1s": 8, "F 2p": 2, "P 3p": 2, "the rest": 6}}, "ground_state": {"method": "r²SCAN+rVV10", "program": "our DFT code", "energy_above_hull_meV_per_atom": 154, "magnetic_order": "none"}, "notes_on_the_results": {"notes": ["The remaining notes are on the crystal's structure and ground state.", "Its volume ends 8% smaller than in the measured structure from which it began. The calculation leaves out thermal and zero-point expansion."]}, "run_times": {"this_property": ["Our DFT code, r²SCAN+rVV10 single point with density of states (50 atoms, 75 k-points, 600-point k-mesh for the density of states): 4.1 min on 16 vCPUs (Intel Xeon)."]}}